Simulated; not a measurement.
{"formula": "CeAgSb2", "space_group": "P4/nmm", "property": "magnetic ground state among collinear orders", "method": {"name": "r²SCAN+rVV10", "program": "dft", "known_error": "On compounds of Ce, Yb and the actinides in our tests, it told rightly whether a magnet has a net moment or is an antiferromagnet in 29 of 41, and gave moments to 30 of 43 that have no magnetic order."}, "notes": ["The moments are spins alone, and a site's is that within a sphere whose radius is about 0.4 of its atom's shortest bond.", "The values with spin–orbit coupling rest on a further run, with no atom moved and the spins started along c. All the others leave it out. A small change in Ce's spin doesn't show that the coupling matters little.", "r²SCAN leaves the 4f electron of trivalent Ce at the Fermi level, which can make an insulator a metal. A partly filled 4f shell has several states in r²SCAN, and a calculation can end in one that is up to 0.1 eV per atom above the lowest.", "r²SCAN+rVV10 can give a metal moments that are too large, or that the real one lacks, and can choose the wrong order.", "The moment on Ce is the spin alone, without the orbital moment, which opposes the spin and is usually larger."], "caution": "Some of these results are doubtful; see the notes after them.", "structure": {"origin_choice": 2, "cell": {"a": 4.359, "c": 10.762}, "sites": [["Ce", "2c", 0.25, 0.25, 0.2634], ["Ag", "2a", 0.75, 0.25, 0], ["Sb", "2b", 0.75, 0.25, 0.5], ["Sb", "2c", 0.25, 0.25, 0.8263]], "relaxed_in": "r²SCAN+rVV10", "starting_structure": "a measured one from the Crystallography Open Database"}, "values": {"magnetic_order": "antiferromagnetic", "kind_of_order_is_decided_in_this_method": false, "net_moment_μB_per_formula_unit": 0.0, "site_moments_μB": {"Ce": [0.91, -0.91]}, "with_spin_orbit": {"sizes_of_spin_moments_μB": {"Ce": 0.88}}, "without_it_on_the_same_k_points": {"sizes_of_spin_moments_μB": {"Ce": 0.9}}, "list_of_orders": [{"order": "the ground state's order (spins opposed in all of the Ce–Ce pairs at 4.36 Å, half at 5.88 Å and half at 6.45 Å)", "energy_meV_per_magnetic_atom": -111}, {"order": "spins opposed in half of the Ce–Ce pairs at 4.36 Å, half at 5.88 Å and half at 6.45 Å", "energy_meV_per_magnetic_atom": -56}, {"order": "spins opposed in none of the Ce–Ce pairs at 4.36 Å, all at 5.88 Å and all at 6.45 Å", "energy_meV_per_magnetic_atom": -23}, {"order": "spins opposed in none of the Ce–Ce pairs at 4.36 Å, all at 5.88 Å and none at 6.45 Å", "energy_meV_per_magnetic_atom": -3.9}, {"order": "parallel spins", "energy_meV_per_magnetic_atom": 0}]}, "measured": ["The measured magnetic order is ferromagnetic, at 2 K, by magnetisation and specific heat, on a single crystal (Nikitin et al., arXiv:2103.15137, 2021).", "The measured net moment is about 0.4 μB per formula unit, in a field along c, at 2 K, by SQUID magnetometry, on a single crystal (Jobiliong et al., arXiv:cond-mat/0505362, 2005). In Ce the orbital moment opposes the spin and is often the larger, so the measured moment can't be compared with a calculated spin, and any nearness of the two is chance.", "A real order can be non-collinear, or repeat over a longer distance than any of the few arrangements that are calculated.", "A measured moment includes the orbital part, which a calculation without spin–orbit coupling leaves out.", "Measured: saturation moment per atom 0.1 μB (tetragonal ZrCuSi2 type, single crystal, 2 K, SQUID magnetometry).", "Measured: saturation moment per atom 0.1175 μB (tetragonal, single crystal, 2 K, magnetisation)."], "ground_state": {"method": "r²SCAN+rVV10", "program": "dft", "energy_above_hull_meV_per_atom": 0}, "notes_on_the_results": {"notes": ["By their coarse meshes of k-points, the list's energies can be several meV off.", "The magnetic order is undecided, since the states that were compared may fill their orbitals differently. The values are for the one that ends lowest. Spins are opposed in all of the Ce–Ce pairs at 4.36 Å and in half at 5.95 Å. The spins form alternating (110) layers, 3.1 Å apart.", "This is the lowest state found from seven collinear starts. The list's distances and energies, per Ce, are from rougher runs with fewer k-points, on the structure relaxed from parallel spins. With the two compared states relaxed and with the full k-points, this state lies 117 meV per Ce below parallel spins. The list leaves out further states, from −1.4 up.", "In our runs on such 4f spins, the parallel order and the best opposed one mostly lie within a few meV, so a difference this large probably comes from another filling of the 4f orbitals. So the order is in doubt."]}}